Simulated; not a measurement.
{"formula": "V2Te3", "space_group": "R-3c", "property": "magnetocrystalline anisotropy and orbital moments", "method": {"name": "r²SCAN with spin–orbit coupling, in the projected form, by second variation, summed by tetrahedra, without the spins' canting", "program": "dft", "known_error": "On 20 ferromagnetic metals in our tests, given their measured structures and orders, it had the measured easy direction for 16 and the anisotropy constant within a factor of two for 10, but another order can reverse its sign. r²SCAN has no unique form for spins that can tilt. On 60 random magnets with small cells, in the DFT code but with smearing, older PAW data and coarser k-meshes, the spin–orbit part in its multicollinear form, which we trust less, differed from the projected form's by a median of 21%, and had the other sign for 6."}, "notes": ["These values belong to the calculated collinear order, which may well not be the real one, and another order would have others.", "The anisotropy field is 2K/M, the magnetic hardness is √(K/μ₀M²), and the bound on the energy product is for a coercivity as large as that field.", "The anisotropy is for 0 K, and includes the dipolar energy. We haven't tested the orbital moments against measurements.", "The remaining notes are on the crystal's structure and ground state.", "r²SCAN can give a metal moments that are too large, or that the real one lacks, and can choose the wrong order.", "r²SCAN's large moments on V made several metals' volumes over 5% too large in our tests."], "caution": "The crystal's structure or ground state is in some doubt; see the notes after the results.", "values": {"anisotropy_constant_MJ_per_m3": 4.96, "anisotropy_energy_meV_per_magnetic_atom": 1.9, "easy_axis": "c", "direction_is_clear_of_the_k_point_error": true, "anisotropy_field_T": 33, "magnetic_hardness_parameter": 6.63, "bound_on_the_energy_product_kJ_per_m3": 28, "spin_magnetisation_T": 0.38, "orbital_moments_μB": {"spins along c": {"V": -0.033, "Te": 0.025}, "spins along a": {"V": -0.035, "Te": 0.023}}}, "structure": {"cell": {"a": 6.935, "c": 18.14}, "sites": [["V", "12c", 0, 0, 0.1656], ["Te", "18e", 0.3316, 0, 0.25]], "relaxed_in": "r²SCAN", "starting_structure": "a calculated one, made by putting other elements into a structure from the Materials Project or the Crystallography Open Database and relaxing it with the learned potential PET-OMat"}, "ground_state": {"method": "r²SCAN", "program": "dft", "energy_above_hull_meV_per_atom": 27, "magnetic_order": "ferromagnetic"}, "notes_on_the_results": {"notes": ["Spin–orbit coupling is added to the collinear state by second variation. In r²SCAN the spin moments within atomic spheres are V 2.16, Te −0.20 μB.", "The easy axis is c. Spins at right angles to it, along a, cost 1.95 meV per magnetic atom more, so K = 4.96 MJ/m³, to within about 0.34 from the k-points and how they are summed.", "In meV per magnetic atom, the energy along a less that along c is made of +1.67 from spin–orbit coupling in second variation with smearing, +0.27 from removing the smearing and +0.01 from the dipolar fields between the atoms (without a sample's shape). Half the change in each element's spin–orbit energy is V +0.02, Te +1.21. That splits what two elements cause together equally between them, and would add up to the first part if second order were exact.", "Orbital moments are means over a site's atoms, projected on orthogonalised (Löwdin) atomic orbitals, in second variation, and positive where parallel to the atom's spin.", "The dipolar part is summed over the spin density of the run without spin–orbit coupling. It leaves out each atom's field on itself, taking an atom to be all the points that lie nearest to it.", "In its projected form, r²SCAN sees the spin density only along the direction that is being tested, so a tilt of the spins away from that direction has no exchange field. Symmetry lets the spins cant when they lie along some of these directions. The projected form leaves out the energy of that canting, which can exceed the whole anisotropy, and reverse its sign.", "The finest k-mesh has 5,292 points. The directions' energies are summed on it by tetrahedra, which have no smearing but converge more slowly with the k-mesh. The density, the spin and orbital moments and the elements' shares have a Gaussian smearing of 0.1 eV. The PAW data and the cutoff, of 429 eV, are the defaults of the DFT code.", "The remaining notes are on the crystal's structure and ground state.", "The search of magnetic orders also led to another form, with space group C2/c and 25.11 Å³ per atom, which is 7 meV per atom lower.", "Another structure of this formula, one built by analogy in space group P-1, lies 23 meV per atom below the crystal."]}, "run_times": {"this_property": ["r²SCAN single point (10 atoms, 196 k-points, spin-polarised): 35 s on 4 vCPUs (Intel Xeon).", "NumPy and SciPy, dipolar sum over the spin density: 13 s on 4 vCPUs (Intel Xeon).", "r²SCAN single point with force-theorem magnetic anisotropy, continued from the converged state, 2 runs (10 atoms, 196 k-points, spin-polarised): 6.0 min (1,568-point k-mesh for the non-self-consistent bands) and 14 min (5,292-point k-mesh for the non-self-consistent bands) on 4 vCPUs (Intel Xeon).", "Together these used 82 vCPU-minutes."]}}